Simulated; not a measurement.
{"material": "amorphous Ge₄₀Sb₂₃Te₃₇", "nominal_atomic_percent": {"Ge": 40.0, "Sb": 23.0, "Te": 37.0}, "how_its_cells_were_made": "A learned potential (a NEP) cooled 6 melts of about 100 atoms (starting temperature 1200 K) at 0.7 K/ps, under 0.3 GPa, and another, PET-MAD, annealed them. VASP, in r²SCAN+rVV10 without spin, then relaxed each glass's atoms and volume at 0 K. The melts were cooled under a load, which was chosen to bring six trial glasses near their measured densities. So fast a quench leaves more disorder than a real glass has, and the composition may really crystallise or unmix.", "cell": "Number 3 of 6. One cell's values scatter about the glass's.", "atoms_in_the_cell": {"Ge": 39, "Sb": 22, "Te": 36}, "structure": {"method": "A learned potential's quench, last relaxed in r²SCAN+rVV10 by our DFT code.", "cubic_cell_side_angstrom": 14.287, "positions_angstrom": {"Ge": [[6.35, 2.34, 10.42], [13.75, 4.68, 4.46], [7.93, 7.98, 12.37], [11.7, 9.9, 4.16], [7.27, 7.69, 4.01], [12.61, 14.18, 13.58], [1.76, 13.8, 0.34], [6.36, 1.82, 12.81], [11.81, 2.42, 10.66], [9.98, 8.22, 10.9], [12.19, 4.59, 11.85], [7.93, 5.13, 6.93], [2.63, 7.88, 4.95], [7.27, 5.6, 12.76], [6.81, 4.73, 10.49], [14.13, 7.75, 11.67], [3.03, 11.6, 5.53], [3.54, 8.41, 7.23], [3.52, 7.77, 2.52], [5.38, 14.23, 1.5], [5.24, 12.11, 9.3], [10.83, 13.24, 7.95], [0.45, 6.65, 7.85], [0.06, 2.0, 2.63], [3.31, 3.85, 8.77], [3.02, 13.32, 3.73], [1.34, 5.91, 5.67], [14.0, 7.43, 1.53], [9.96, 2.67, 9.03], [11.05, 6.13, 10.1], [11.87, 4.8, 6.2], [8.85, 10.67, 1.77], [12.29, 6.54, 7.95], [5.22, 2.77, 3.83], [8.95, 4.95, 9.21], [6.02, 4.99, 0.7], [4.05, 1.73, 9.76], [11.11, 2.55, 6.89], [7.6, 12.7, 10.16]], "Sb": [[14.02, 10.53, 7.64], [13.14, 0.84, 7.14], [0.74, 4.24, 9.06], [8.66, 8.63, 8.62], [7.95, 0.87, 8.87], [8.7, 1.75, 14.16], [5.43, 6.41, 7.03], [4.3, 3.38, 13.64], [4.57, 14.28, 7.83], [9.43, 1.98, 4.86], [2.93, 0.78, 12.05], [2.02, 8.97, 13.06], [12.62, 4.43, 0.35], [11.15, 10.4, 11.92], [1.55, 8.73, 9.09], [14.12, 1.56, 9.74], [3.53, 4.29, 6.13], [6.76, 9.28, 0.26], [1.47, 12.92, 10.68], [11.66, 13.57, 1.78], [8.72, 13.38, 4.91], [4.6, 6.01, 9.77]], "Te": [[7.53, 3.2, 2.07], [0.06, 12.13, 13.1], [14.22, 1.95, 13.65], [0.96, 9.96, 4.92], [8.33, 7.31, 1.52], [5.39, 13.67, 12.63], [5.08, 5.65, 3.19], [3.58, 11.0, 11.03], [3.66, 12.06, 1.39], [12.37, 7.2, 3.48], [1.95, 13.24, 7.33], [11.67, 8.97, 7.08], [5.15, 10.54, 6.97], [8.96, 9.97, 4.39], [10.72, 0.35, 11.8], [1.06, 5.21, 1.35], [8.69, 11.5, 7.99], [8.38, 13.35, 2.05], [12.36, 7.44, 13.76], [9.54, 4.32, 13.21], [5.45, 9.6, 3.24], [5.46, 14.23, 4.33], [4.31, 7.38, 13.67], [11.54, 12.79, 5.3], [12.37, 11.95, 9.77], [3.38, 2.05, 1.67], [0.58, 2.23, 5.37], [1.11, 9.61, 1.37], [0.13, 13.51, 2.59], [6.4, 8.74, 10.32], [8.62, 11.68, 12.45], [11.51, 10.68, 1.3], [0.72, 5.15, 11.74], [7.06, 2.66, 6.39], [11.65, 2.49, 2.56], [9.64, 5.66, 5.01]]}}, "density": {"method": "The volume that VASP's r²SCAN+rVV10 gave after the learned potential's quench.", "known_error": "It was about 4% under the measured density in 32 chalcogenide glasses and films.", "g_per_cm3": 5.75}, "thermal_conductivity": {"method": "Calculated by the harmonic theory of Allen and Feldman, in r²SCAN+rVV10 without spin, by our plane-wave PAW DFT code. That relaxed the cell's atoms again at its volume, to 0.003 eV/Å, and found its force constants by perturbation theory, at 300 eV and Γ. They were interpolated to 4×4×4 wavevectors. The long-ranged forces of the Born charges are left out in this cell, where the filled and empty levels at that k-point, which may be a defect's, lie within 0.5 eV, and the levels there are smeared by 0.05 eV. A mode's diffusivity sums its couplings to the others by the heat flux, and we gave that sum's delta function a Gaussian's standard deviation of 0.33 meV, which is four spacings of the lower half of the modes. The modes have Bose–Einstein statistics, and the structure is frozen at every temperature. Anharmonicity, the long free paths of sound waves, any electrons' heat and a film's interfaces are left out.", "known_error": "It usually reads low, and it failed its check on changes. For about 35 chalcogenide glasses and films at room temperature, it gave a median of about 0.75 of the measured value, and 0.6 to 1.15 for eight in ten. Most bulk selenides read about 0.7, as did Ge₂Sb₂Te₅, the best-measured film, while one laboratory's films and two Te-rich glasses mostly read high. It followed the changes among bulk Ge–Ga–Se glasses, but among like tellurides it did worse than assuming none. Other temperatures are unchecked, and many such glasses soften or crystallise below 600 K.", "at_300_k_w_per_m_k": 0.183, "along_x_y_and_z_at_300_k_w_per_m_k": [0.181, 0.181, 0.186], "by_temperature_w_per_m_k": {"100 K": 0.169, "150 K": 0.177, "200 K": 0.181, "250 K": 0.182, "300 K": 0.183, "400 K": 0.184, "500 K": 0.184, "600 K": 0.184}}, "run_times": ["r²SCAN+rVV10 relaxation, perturbation theory and Allen–Feldman sums in our DFT code (97 atoms): 906 s on 16 vCPUs (AMD EPYC)."]}